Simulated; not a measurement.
{"material": "Ta₂Ni on Ga₂AsSb(001)", "family": "metallic compounds on III–V and II–VI semiconductors", "design": {"semiconductor": "Ga2AsSb", "face": "(001)", "contact": "Ta2Ni"}, "name": "Ta₂Ni on Ga₂AsSb(001)", "semiconductor": "Ga2AsSb", "semiconductor_face": "(001)", "contact": "Ta2Ni", "contact_structure": "relaxed from COD 1524530", "contact_space_group": "I4/mcm", "spin": "none, so any magnetic order is left out", "terminating_element": null, "segregated_element": null, "method": "Periodic cells of alternating semiconductor and contact, each with two interfaces and its own orientation of the contact, which takes the strain. The learned potential PET-MAD chose each cell's endings and arrangement. Our DFT code then relaxed all but the semiconductor's middle in r²SCAN (PAW, 480 eV). A barrier joins r²SCAN's Fermi level to the bulk's HSE06 band edges through the electrostatic potential in that middle, with spin–orbit coupling in the valence edge. It and the interface energy are means of the cell's two interfaces. The interface energy is against the bulk semiconductor and the strained contact, whose strain energy is the learned potential's, at the chemical potentials given, which are in the middle of any range that is left free, and against the pure element for any added atoms. That with no reservoir has each cell at the potentials that favour it least, of those that the two crystals allow with the difference between the two mixed elements held as given. A relaxation has settled once its forces are under 0.12 eV/Å and the next step promises under 0.03 eV, or once they are under 0.35 eV/Å and two steps have gained under 0.03 eV.", "check_against_measurements": {"summary": "This method failed its comparison with measurements on such contacts. Against 47 published barriers of cleanly laid contacts on III–V crystals, nearly all pure metals and two on an antimony-covered face, it was 0.30 eV off (root mean square), and 0.19 eV too low on average. The difference between two contacts on one crystal was 0.22 eV off, which is worse than the 0.17 eV of predicting none, though the difference between two semiconductors under one metal did beat that. These compounds, the ordered alloys and interface energies are unchecked. So these values are this method's, and aren't known to be a real contact's.", "properties": {}}, "notes": ["arsenic's chemical potential is against its layers as r²SCAN relaxed them, which lie much further apart than in grey arsenic", "every interface is clean and at 0 K; the search lets the outer 3 to 4 Å of each crystal mix, which for a reactive metal can take up most or all of the contact, as that may be only 11 Å thick", "the search is short and can miss the lowest arrangement, and the barriers have no image lowering or band bending", "the k-mesh is shifted to leave out the zone's centre, so states at a band's very edge aren't sampled; a negative barrier means that the Fermi level lies in the band, and its size is rough", "VASP supplied the band edges' small steps from the k-mesh to the true extrema, and the spin–orbit shift", "the two mixed elements' chemical potentials differ as the energies of formation of GaAs and GaSb do, or as nearly as the contact allows", "Ga₂AsSb is an ordered crystal, which stands for the alloy with equal parts", "a parent compound's calculated gap is 0.2 to 0.4 eV too narrow, so this crystal's is probably narrower than the real alloy's"], "caution": "Some of these results are doubtful; see the notes after them.", "electron_barrier_eV": 0.15, "hole_barrier_eV": 0.26, "hse06_band_gap_eV": 0.41, "interface_energy_J_per_m2": 0.72, "interface_energy_with_no_reservoir_J_per_m2": 1.07, "values_are": "means over the cells", "cells_without_a_result": 0, "barrier_standard_error_eV": 0.1, "barrier_standard_error_is": "from the 0.14 eV by which such a contact's cells usually scatter", "chemical_potentials_against_the_elements_eV": {"Ga": -0.2, "As": -0.63, "Sb": -0.2, "Ta": -0.19, "Ni": -0.38}, "cells": [{"contact_face": "(110)", "contact_strains_percent": [1.4, -2.6], "area_angstrom2": 104.6, "formula": "As24Ga46Ni41Sb25Ta60", "electron_barrier_eV": 0.13, "hole_barrier_eV": 0.28, "interface_energy_J_per_m2": 0.74, "rough_electron_barriers_at_the_semiconductors_upper_and_lower_faces_from_the_field_in_its_middle_eV": [0.24, 0.02], "k_mesh": [4, 2, 1], "largest_force_eV_per_angstrom": 0.044, "relaxation_settled": true, "thickest_mixed_layer_angstrom": 0.1, "contact_atoms": 101, "contact_atoms_over_3.6_angstrom_from_the_semiconductors": 52, "structure_from_the_learned_potential": {"lattice_angstrom": [[-8.351, 0.0, 0.0], [-4.176, -12.527, 0.0], [4.06, 2.072, 37.138]], "species": ["Ta", "Ta", "Ta", "Ta", "Ta", "Ta", "Ta", "Ta", "Ta", "Ta", "Ta", "Ta", "Ta", "Ta", "Ta", "Ni", "Ni", "Ni", "Ni", "Ni", "Ni", "Ga", "Ga", "Ni", "Ni", "Ni", "Ni", "Ni", "Ga", "Ga", "Sb", "Sb", "Sb", "Sb", "Sb", "Sb", "Ga", "Ga", "Ga", "Ga", "Ga", "Ga", "As", "As", "As", "As", "As", "As", "Ga", "Ga", "Ga", "Ga", "Ga", "Ga", "Sb", "Sb", "Sb", "Sb", "Sb", "Sb", "Ga", "Ga", "Ga", "Ga", "Ga", "Ga", "As", "As", "As", "As", "As", "As", "Ga", "Ga", "Ga", "Ga", "Ga", "Ga", "Sb", "Sb", "Sb", "Sb", "Sb", "Sb", "Ga", "Ga", "Ga", "Ga", "Ga", "Ga", "As", "As", "As", "As", "As", "As", "Ga", "Ga", "Ga", "Ga", "Ga", "Ga", "Sb", "Sb", "Sb", "Sb", "Sb", "Sb", "Sb", "Ga", "Ga", "Ga", "Ga", "As", "Ga", "Ga", "Ni", "Ni", "Ni", "As", "As", "As", "Ni", "Ni", "Ni", "Ni", "Ni", "As", "Ni", "As", "Ni", "Ta", "Ta", "Ta", "Ta", "Ta", "Ta", "Ta", "Ta", "Ta", "Ta", "Ta", "Ta", "Ta", "Ta", "Ta", "Ta", "Ta", "Ta", "Ta", "Ta", "Ni", "Ni", "Ni", "Ni", "Ni", "Ni", "Ni", "Ni", "Ni", "Ni", "Ta", "Ta", "Ta", "Ta", "Ta", "Ta", "Ta", "Ta", "Ta", "Ta", "Ta", "Ta", "Ta", "Ta", "Ta", "Ta", "Ta", "Ta", "Ta", "Ta", "Ni", "Ni", "Ni", "Ni", "Ni", "Ni", "Ni", "Ni", "Ni", "Ni", "Ta", "Ta", "Ta", "Ta", "Ta"], "cartesian_positions_angstrom": [[-1.413, -2.525, -14.614], [-11.102, -9.997, -14.616], [-5.612, -10.07, -14.605], [-6.904, -2.452, -14.606], [-9.776, -7.528, -14.607], [-2.741, -4.993, -14.608], [-5.586, -5.036, -14.598], [-6.929, -7.488, -14.597], [-5.592, 0.007, -14.523], [-2.748, -0.002, -14.523], [-4.163, -2.465, -13.292], [-8.357, -10.057, -13.292], [-4.17, -12.523, -13.234], [-8.267, -5.1, -13.225], [-4.252, -7.421, -13.223], [-8.311, -2.547, -12.444], [-4.205, -9.972, -12.446], [-8.341, -7.602, -12.378], [-4.177, -4.918, -12.376], [-6.231, -3.754, -12.357], [-6.29, -8.766, -12.352], [-2.035, -3.803, -12.227], [-10.483, -8.718, -12.227], [-8.346, -12.521, -12.228], [-6.261, -6.259, -12.094], [-10.473, -11.216, -12.056], [-2.048, -1.306, -12.056], [-2.086, -6.261, -12.051], [-6.222, -11.284, -12.014], [-6.294, -1.237, -12.014], [-4.007, -2.084, -10.428], [-8.512, -10.43, -10.429], [-4.2, -6.443, -10.378], [-8.319, -6.078, -10.379], [-3.896, -10.602, -10.151], [-8.626, -1.926, -10.147], [-8.329, -8.238, -8.771], [-4.195, -4.279, -8.774], [-8.353, -12.521, -8.712], [-4.126, -8.426, -8.632], [-8.401, -4.099, -8.628], [-8.354, 0.002, -8.442], [-10.386, -8.336, -7.302], [-2.142, -4.184, -7.3], [-6.261, -8.361, -7.344], [-6.264, -4.158, -7.344], [-10.39, -12.545, -7.236], [-6.315, -12.501, -7.234], [-10.425, -10.419, -5.904], [-10.44, -6.26, -5.905], [-6.275, -10.402, -5.895], [-6.263, -6.259, -5.939], [-6.252, -2.115, -5.896], [-2.102, -2.099, -5.904], [-8.351, -10.439, -4.326], [-8.351, -6.264, -4.326], [-4.176, -10.439, -4.326], [-4.176, -6.264, -4.326], [-4.176, -2.088, -4.326], [-8.351, -2.088, -4.326], [-8.351, -8.351, -2.748], [-8.351, -4.176, -2.748], [-4.176, -8.351, -2.748], [-4.176, -4.176, -2.748], [-8.351, -12.527, -2.748], [0.0, 0.0, -2.748], [-10.439, -8.351, -1.374], [-2.088, -4.176, -1.374], [-6.264, -8.351, -1.374], [-6.264, -4.176, -1.374], [-10.439, -12.527, -1.374], [-6.264, -12.527, -1.374], [-10.439, -10.439, 0.0], [-10.439, -6.264, 0.0], [-6.264, -10.439, 0.0], [-6.264, -6.264, 0.0], [-6.264, -2.088, 0.0], [-2.088, -2.088, 0.0], [-8.351, -10.439, 1.579], [-8.351, -6.264, 1.579], [-4.176, -10.439, 1.579], [-4.176, -6.264, 1.579], [-4.176, -2.088, 1.579], [-8.351, -2.088, 1.579], [-8.351, -8.351, 3.158], [-8.351, -4.176, 3.158], [-4.176, -8.351, 3.158], [-4.176, -4.176, 3.158], [-8.351, -12.527, 3.158], [0.0, 0.0, 3.158], [-10.439, -8.351, 4.531], [-2.088, -4.176, 4.531], [-6.264, -8.351, 4.531], [-6.264, -4.176, 4.531], [-10.439, -12.527, 4.531], [-6.264, -12.527, 4.531], [-10.362, -10.386, 5.871], [-10.305, -6.246, 5.967], [-6.322, -10.472, 5.869], [-6.309, -6.277, 5.96], [-6.141, -2.068, 5.917], [-2.226, -2.114, 5.942], [-8.332, -2.67, 7.215], [-4.167, -10.495, 7.341], [-4.129, -5.854, 7.374], [-8.346, -10.487, 7.532], [-8.26, -6.412, 7.774], [-4.268, -1.956, 7.799], [-1.046, -1.342, 9.417], [-9.123, -12.285, 9.326], [-7.722, -8.635, 9.307], [-4.878, -4.094, 9.35], [-11.901, -11.844, 9.48], [-5.042, -9.088, 9.488], [-7.783, -4.29, 9.351], [-3.722, -7.03, 9.64], [-10.489, -11.674, 11.339], [-6.368, -4.176, 11.264], [-4.29, -10.402, 11.38], [-10.49, -9.168, 11.397], [-2.212, -4.226, 11.382], [-6.42, -11.702, 11.465], [-4.282, -5.418, 11.414], [-2.245, -1.743, 11.557], [-10.558, -6.699, 11.455], [-6.419, -9.22, 11.449], [-8.49, -2.95, 11.34], [-6.4, -6.656, 11.466], [-4.28, -0.437, 11.532], [-6.339, -1.713, 11.466], [-8.442, -7.933, 11.491], [-8.445, -0.412, 12.364], [-4.286, -7.934, 12.406], [-8.47, -10.444, 12.465], [-4.294, -2.978, 12.464], [-8.477, -5.413, 12.441], [-11.231, -10.446, 13.769], [-5.69, -10.451, 13.813], [-1.518, -2.956, 13.808], [-9.867, -7.948, 13.823], [-2.872, -0.426, 13.844], [-7.046, -7.931, 13.831], [-7.064, -2.941, 13.798], [-2.879, -5.43, 13.822], [-5.7, -5.428, 13.815], [-5.704, -0.434, 13.825], [-8.455, -0.424, 15.128], [-4.285, -2.944, 15.191], [-4.28, -7.946, 15.145], [-8.46, -5.435, 15.176], [-8.459, -10.451, 15.189], [-4.279, -10.453, 15.961], [-4.286, -0.434, 15.981], [-4.285, -5.448, 15.979], [-8.46, -2.933, 15.971], [-8.46, -7.946, 15.98], [-10.552, -11.703, 15.984], [-2.19, -1.686, 15.992], [-10.549, -6.696, 15.994], [-6.375, -4.188, 15.993], [-6.367, -9.199, 15.992], [-10.552, -9.201, 16.77], [-6.362, -11.704, 16.769], [-2.193, -4.19, 16.776], [-6.378, -1.679, 16.766], [-6.37, -6.693, 16.768], [-4.94, -9.156, 18.17], [-9.116, -11.656, 18.17], [-4.94, -4.14, 18.17], [-9.114, -1.631, 18.169], [-9.118, -6.646, 18.173], [-11.979, -11.751, 18.17], [-3.626, -1.731, 18.172], [-3.63, -6.747, 18.173], [-7.807, -4.237, 18.169], [-7.804, -9.248, 18.172], [-6.368, -11.695, 19.572], [-6.361, -1.683, 19.565], [-6.383, -6.691, 19.566], [-2.196, -4.188, 19.574], [-10.551, -9.208, 19.573], [-6.378, -9.208, 20.354], [-10.541, -11.7, 20.355], [-6.372, -4.19, 20.342], [-2.194, -1.681, 20.348], [-10.55, -6.699, 20.349], [-4.284, -10.454, 20.388], [-4.277, -0.429, 20.372], [-4.289, -5.446, 20.362], [-8.456, -2.933, 20.361], [-8.468, -7.952, 20.372], [-4.293, -7.957, 21.13], [-8.459, -10.453, 21.181], [-4.273, -2.95, 21.166], [-8.45, -0.422, 21.13], [-8.471, -5.427, 21.167]]}, "structure_relaxed_in_r2scan": {"lattice_angstrom": [[-8.351, 0.0, 0.0], [-4.176, -12.527, 0.0], [4.066, 2.073, 37.177]], "species": ["Ta", "Ta", "Ta", "Ta", "Ta", "Ta", "Ta", "Ta", "Ta", "Ta", "Ta", "Ta", "Ta", "Ta", "Ta", "Ni", "Ni", "Ni", "Ni", "Ni", "Ni", "Ga", "Ga", "Ni", "Ni", "Ni", "Ni", "Ni", "Ga", "Ga", "Sb", "Sb", "Sb", "Sb", "Sb", "Sb", "Ga", "Ga", "Ga", "Ga", "Ga", "Ga", "As", "As", "As", "As", "As", "As", "Ga", "Ga", "Ga", "Ga", "Ga", "Ga", "Sb", "Sb", "Sb", "Sb", "Sb", "Sb", "Ga", "Ga", "Ga", "Ga", "Ga", "Ga", "As", "As", "As", "As", "As", "As", "Ga", "Ga", "Ga", "Ga", "Ga", "Ga", "Sb", "Sb", "Sb", "Sb", "Sb", "Sb", "Ga", "Ga", "Ga", "Ga", "Ga", "Ga", "As", "As", "As", "As", "As", "As", "Ga", "Ga", "Ga", "Ga", "Ga", "Ga", "Sb", "Sb", "Sb", "Sb", "Sb", "Sb", "Sb", "Ga", "Ga", "Ga", "Ga", "As", "Ga", "Ga", "Ni", "Ni", "Ni", "As", "As", "As", "Ni", "Ni", "Ni", "Ni", "Ni", "As", "Ni", "As", "Ni", "Ta", "Ta", "Ta", "Ta", "Ta", "Ta", "Ta", "Ta", "Ta", "Ta", "Ta", "Ta", "Ta", "Ta", "Ta", "Ta", "Ta", "Ta", "Ta", "Ta", "Ni", "Ni", "Ni", "Ni", "Ni", "Ni", "Ni", "Ni", "Ni", "Ni", "Ta", "Ta", "Ta", "Ta", "Ta", "Ta", "Ta", "Ta", "Ta", "Ta", "Ta", "Ta", "Ta", "Ta", "Ta", "Ta", "Ta", "Ta", "Ta", "Ta", "Ni", "Ni", "Ni", "Ni", "Ni", "Ni", "Ni", "Ni", "Ni", "Ni", "Ta", "Ta", "Ta", "Ta", "Ta"], "cartesian_positions_angstrom": [[-1.419, -2.538, -14.644], [-11.095, -9.974, -14.643], [-5.629, -10.069, -14.653], [-6.886, -2.444, -14.656], [-9.775, -7.528, -14.61], [-2.74, -4.985, -14.609], [-5.604, -5.009, -14.587], [-6.912, -7.504, -14.585], [-5.592, 0.03, -14.51], [-2.747, -0.015, -14.511], [-4.178, -2.479, -13.29], [-8.338, -10.038, -13.288], [-4.169, -12.521, -13.247], [-8.275, -5.102, -13.227], [-4.24, -7.412, -13.227], [-8.298, -2.546, -12.496], [-4.216, -9.967, -12.495], [-8.329, -7.619, -12.394], [-4.187, -4.895, -12.394], [-6.242, -3.751, -12.349], [-6.273, -8.763, -12.348], [-2.023, -3.794, -12.209], [-10.492, -8.719, -12.21], [-8.345, -12.522, -12.201], [-6.258, -6.257, -12.127], [-10.46, -11.211, -12.135], [-2.056, -1.303, -12.136], [-2.082, -6.256, -12.095], [-6.205, -11.287, -12.018], [-6.31, -1.228, -12.019], [-3.986, -2.077, -10.438], [-8.531, -10.439, -10.436], [-4.192, -6.449, -10.413], [-8.325, -6.068, -10.413], [-3.827, -10.583, -10.182], [-8.692, -1.936, -10.182], [-8.327, -8.234, -8.782], [-4.195, -4.282, -8.783], [-8.35, -12.522, -8.695], [-4.108, -8.428, -8.651], [-8.415, -4.091, -8.65], [-8.35, 0.004, -8.496], [-10.379, -8.327, -7.289], [-2.145, -4.194, -7.288], [-6.25, -8.362, -7.344], [-6.273, -4.16, -7.344], [-10.4, -12.542, -7.24], [-6.3, -12.507, -7.241], [-10.423, -10.42, -5.904], [-10.439, -6.261, -5.895], [-6.275, -10.407, -5.898], [-6.263, -6.261, -5.94], [-6.252, -2.115, -5.898], [-2.103, -2.102, -5.904], [-8.351, -10.439, -4.326], [-8.351, -6.264, -4.326], [-4.176, -10.439, -4.326], [-4.176, -6.264, -4.326], [-4.176, -2.088, -4.326], [-8.351, -2.088, -4.326], [-8.351, -8.351, -2.748], [-8.351, -4.176, -2.748], [-4.176, -8.351, -2.748], [-4.176, -4.176, -2.748], [-8.351, -12.527, -2.748], [0.0, 0.0, -2.748], [-10.439, -8.351, -1.374], [-2.088, -4.176, -1.374], [-6.264, -8.351, -1.374], [-6.264, -4.176, -1.374], [-10.439, -12.527, -1.374], [-6.264, -12.527, -1.374], [-10.439, -10.439, 0.0], [-10.439, -6.264, 0.0], [-6.264, -10.439, 0.0], [-6.264, -6.264, 0.0], [-6.264, -2.088, 0.0], [-2.088, -2.088, 0.0], [-8.351, -10.439, 1.579], [-8.351, -6.264, 1.579], [-4.176, -10.439, 1.579], [-4.176, -6.264, 1.579], [-4.176, -2.088, 1.579], [-8.351, -2.088, 1.579], [-8.351, -8.351, 3.158], [-8.351, -4.176, 3.158], [-4.176, -8.351, 3.158], [-4.176, -4.176, 3.158], [-8.351, -12.527, 3.158], [0.0, 0.0, 3.158], [-10.439, -8.351, 4.531], [-2.088, -4.176, 4.531], [-6.264, -8.351, 4.531], [-6.264, -4.176, 4.531], [-10.439, -12.527, 4.531], [-6.264, -12.527, 4.531], [-10.362, -10.367, 5.904], [-10.294, -6.24, 5.961], [-6.352, -10.48, 5.881], [-6.32, -6.286, 5.962], [-6.127, -2.052, 5.918], [-2.244, -2.117, 5.963], [-8.325, -2.673, 7.194], [-4.196, -10.519, 7.376], [-4.132, -5.884, 7.347], [-8.353, -10.484, 7.562], [-8.275, -6.389, 7.771], [-4.278, -1.981, 7.803], [-0.999, -1.384, 9.436], [-9.118, -12.32, 9.316], [-7.75, -8.601, 9.29], [-4.892, -4.121, 9.343], [-11.893, -11.855, 9.52], [-5.023, -9.06, 9.488], [-7.767, -4.281, 9.353], [-3.694, -6.998, 9.619], [-10.47, -11.634, 11.361], [-6.369, -4.176, 11.298], [-4.257, -10.395, 11.394], [-10.46, -9.139, 11.381], [-2.206, -4.238, 11.352], [-6.424, -11.722, 11.424], [-4.28, -5.402, 11.408], [-2.254, -1.77, 11.524], [-10.533, -6.685, 11.434], [-6.393, -9.265, 11.434], [-8.486, -2.969, 11.372], [-6.399, -6.645, 11.43], [-4.284, -0.428, 11.518], [-6.322, -1.713, 11.434], [-8.4, -7.956, 11.481], [-8.428, -0.415, 12.259], [-4.278, -7.919, 12.327], [-8.457, -10.448, 12.425], [-4.286, -2.968, 12.422], [-8.483, -5.45, 12.408], [-11.215, -10.43, 13.727], [-5.68, -10.465, 13.766], [-1.521, -2.959, 13.762], [-9.847, -7.951, 13.798], [-2.865, -0.428, 13.809], [-7.025, -7.941, 13.779], [-7.06, -2.932, 13.758], [-2.866, -5.439, 13.788], [-5.688, -5.435, 13.774], [-5.697, -0.435, 13.789], [-8.456, -0.428, 15.066], [-4.275, -2.942, 15.154], [-4.269, -7.941, 15.102], [-8.461, -5.432, 15.144], [-8.454, -10.447, 15.16], [-4.271, -10.451, 15.934], [-4.28, -0.432, 15.96], [-4.279, -5.446, 15.956], [-8.455, -2.924, 15.943], [-8.448, -7.938, 15.96], [-10.551, -11.7, 15.962], [-2.183, -1.687, 15.976], [-10.543, -6.692, 15.985], [-6.368, -4.182, 15.974], [-6.355, -9.196, 15.972], [-10.546, -9.195, 16.769], [-6.349, -11.71, 16.758], [-2.188, -4.187, 16.777], [-6.378, -1.669, 16.763], [-6.36, -6.694, 16.77], [-4.923, -9.167, 18.165], [-9.104, -11.668, 18.168], [-4.927, -4.157, 18.167], [-9.1, -1.643, 18.165], [-9.105, -6.653, 18.171], [-11.98, -11.725, 18.165], [-3.625, -1.714, 18.168], [-3.631, -6.724, 18.175], [-7.806, -4.208, 18.164], [-7.799, -9.223, 18.174], [-6.356, -11.688, 19.562], [-6.367, -1.683, 19.568], [-6.369, -6.684, 19.57], [-2.191, -4.184, 19.57], [-10.551, -9.209, 19.572], [-6.368, -9.203, 20.366], [-10.539, -11.693, 20.367], [-6.367, -4.183, 20.363], [-2.189, -1.683, 20.349], [-10.544, -6.685, 20.353], [-4.279, -10.448, 20.414], [-4.271, -0.427, 20.379], [-4.279, -5.442, 20.392], [-8.455, -2.923, 20.39], [-8.462, -7.94, 20.383], [-4.28, -7.952, 21.166], [-8.452, -10.449, 21.191], [-4.27, -2.946, 21.186], [-8.455, -0.414, 21.163], [-8.465, -5.42, 21.187]]}}, {"contact_face": "(110)", "contact_strains_percent": [3.5, -4.6], "area_angstrom2": 104.6, "formula": "As30Ga56Ni41Sb24Ta61", "electron_barrier_eV": 0.16, "hole_barrier_eV": 0.25, "interface_energy_J_per_m2": 0.7, "k_mesh": [4, 2, 1], "largest_force_eV_per_angstrom": 0.069, "relaxation_settled": true, "thickest_mixed_layer_angstrom": 1.5, "contact_atoms": 102, "contact_atoms_over_3.6_angstrom_from_the_semiconductors": 50, "structure_from_the_learned_potential": {"lattice_angstrom": [[-8.351, 0.0, 0.0], [-4.176, -12.527, 0.0], [4.219, 0.475, 40.32]], "species": ["Ta", "Ta", "Ta", "Ta", "Ta", "Ta", "Ta", "Ta", "Ta", "Ta", "Ta", "Ta", "Ta", "Ta", "Ta", "As", "As", "Ni", "As", "As", "Ni", "Ni", "Ni", "Ni", "Ni", "As", "Ni", "Ni", "Ni", "Ni", "Ta", "As", "Ga", "Ga", "Ga", "Ga", "Ga", "Ga", "Ga", "Sb", "Sb", "Sb", "Sb", "Sb", "Sb", "Ga", "Ga", "Ga", "Ga", "Ga", "Ga", "As", "As", "As", "As", "As", "As", "Ga", "Ga", "Ga", "Ga", "Ga", "Ga", "Sb", "Sb", "Sb", "Sb", "Sb", "Sb", "Ga", "Ga", "Ga", "Ga", "Ga", "Ga", "As", "As", "As", "As", "As", "As", "Ga", "Ga", "Ga", "Ga", "Ga", "Ga", "Sb", "Sb", "Sb", "Sb", "Sb", "Sb", "Ga", "Ga", "Ga", "Ga", "Ga", "Ga", "As", "As", "As", "As", "As", "As", "Ga", "Ga", "Ga", "Ga", "Ga", "Ga", "Sb", "Sb", "Sb", "Sb", "Sb", "Sb", "Ga", "Ga", "Ga", "Ga", "Ga", "Ga", "As", "As", "As", "As", "As", "As", "Ga", "Ga", "Ni", "Ni", "Ga", "Ni", "Ga", "Ni", "Ni", "Ni", "Ni", "Ni", "Ni", "Ni", "Ni", "Ga", "Ga", "Ga", "Ta", "Ta", "Ta", "Ta", "Ta", "Ta", "Ta", "Ta", "Ta", "Ta", "Ta", "Ta", "Ta", "Ta", "Ta", "Ta", "Ta", "Ta", "Ta", "Ta", "Ni", "Ni", "Ni", "Ni", "Ni", "Ni", "Ni", "Ni", "Ni", "Ni", "Ta", "Ta", "Ta", "Ta", "Ta", "Ta", "Ta", "Ta", "Ta", "Ta", "Ta", "Ta", "Ta", "Ta", "Ta", "Ta", "Ta", "Ta", "Ta", "Ta", "Ni", "Ni", "Ni", "Ni", "Ni", "Ni", "Ni", "Ni", "Ni", "Ni", "Ta", "Ta", "Ta", "Ta", "Ta"], "cartesian_positions_angstrom": [[-1.47, -2.061, -16.521], [-7.008, -2.066, -16.516], [-2.861, -4.569, -16.489], [-7.014, -7.085, -16.476], [-5.641, -4.574, -16.483], [-7.035, -12.082, -16.493], [-9.787, -12.082, -16.495], [-9.822, -7.076, -16.466], [-5.642, -9.561, -16.473], [-11.175, -9.557, -16.471], [-4.23, -12.077, -15.299], [-4.246, -2.036, -15.105], [-4.236, -7.084, -15.064], [-8.408, -9.619, -15.059], [-8.434, -4.566, -15.037], [-8.404, -1.995, -14.195], [-8.405, -7.123, -14.16], [-2.202, -3.255, -14.164], [-4.269, -4.57, -14.122], [-4.222, -9.619, -14.127], [-6.304, -3.276, -14.096], [-2.183, -5.832, -14.08], [-10.537, -10.87, -14.087], [-6.272, -10.871, -14.085], [-6.334, -5.845, -14.064], [-8.408, -12.089, -14.086], [-2.13, -0.769, -14.079], [-6.333, -0.772, -14.073], [-6.302, -8.363, -13.942], [-10.495, -8.348, -13.902], [-4.252, -12.283, -12.615], [-9.746, -4.437, -12.34], [-7.238, -4.483, -12.262], [-6.171, -1.952, -12.0], [-2.252, -1.905, -11.991], [-10.333, -9.871, -11.942], [-6.407, -9.861, -11.934], [-6.133, -7.032, -11.913], [-10.565, -6.969, -11.859], [-8.363, -1.932, -10.37], [-4.185, -10.408, -10.353], [-8.335, -6.448, -10.316], [-4.204, -6.339, -10.25], [-8.366, -10.369, -10.236], [-4.21, -2.048, -10.252], [-8.37, -4.222, -8.802], [-4.189, -4.179, -8.716], [-8.355, -12.495, -8.68], [-4.164, -12.469, -8.643], [-4.166, -8.34, -8.616], [-8.304, -8.393, -8.554], [-10.428, -8.359, -7.255], [-2.085, -4.169, -7.35], [-6.229, -8.373, -7.223], [-6.291, -4.166, -7.352], [-10.429, -12.5, -7.277], [-6.267, -12.51, -7.291], [-10.438, -10.434, -5.887], [-10.441, -6.243, -5.917], [-6.262, -10.456, -5.881], [-6.263, -6.239, -5.913], [-6.267, -2.089, -5.925], [-2.088, -2.091, -5.927], [-8.351, -10.439, -4.326], [-8.351, -6.264, -4.326], [-4.176, -10.439, -4.326], [-4.176, -6.264, -4.326], [-4.176, -2.088, -4.326], [-8.351, -2.088, -4.326], [-8.351, -8.351, -2.748], [-8.351, -4.176, -2.748], [-4.176, -8.351, -2.748], [-4.176, -4.176, -2.748], [-8.351, -12.527, -2.748], [0.0, 0.0, -2.748], [-10.439, -8.351, -1.374], [-2.088, -4.176, -1.374], [-6.264, -8.351, -1.374], [-6.264, -4.176, -1.374], [-10.439, -12.527, -1.374], [-6.264, -12.527, -1.374], [-10.439, -10.439, 0.0], [-10.439, -6.264, 0.0], [-6.264, -10.439, 0.0], [-6.264, -6.264, 0.0], [-6.264, -2.088, 0.0], [-2.088, -2.088, 0.0], [-8.351, -10.439, 1.579], [-8.351, -6.264, 1.579], [-4.176, -10.439, 1.579], [-4.176, -6.264, 1.579], [-4.176, -2.088, 1.579], [-8.351, -2.088, 1.579], [-8.351, -8.351, 3.158], [-8.351, -4.176, 3.158], [-4.176, -8.351, 3.158], [-4.176, -4.176, 3.158], [-8.351, -12.527, 3.158], [0.0, 0.0, 3.158], [-10.439, -8.351, 4.531], [-2.088, -4.176, 4.531], [-6.264, -8.351, 4.531], [-6.264, -4.176, 4.531], [-10.439, -12.527, 4.531], [-6.264, -12.527, 4.531], [-10.45, -10.437, 5.864], [-10.439, -6.271, 5.952], [-6.265, -10.437, 5.864], [-6.267, -6.27, 5.95], [-6.246, -2.083, 5.912], [-2.097, -2.083, 5.914], [-8.358, -10.329, 7.405], [-4.184, -10.531, 7.432], [-8.345, -2.142, 7.481], [-8.352, -6.278, 7.575], [-4.172, -2.052, 7.567], [-4.178, -6.288, 7.592], [-8.361, -12.355, 9.002], [-4.186, -8.5, 9.072], [-0.006, -0.072, 9.137], [-4.172, -4.156, 9.181], [-8.342, -4.17, 9.201], [-8.357, -8.386, 9.238], [-6.252, -11.743, 10.531], [-10.481, -11.741, 10.535], [-10.554, -8.833, 10.554], [-6.169, -8.828, 10.56], [-2.128, -4.095, 10.601], [-6.213, -4.093, 10.605], [-8.386, -6.604, 11.255], [-8.384, -1.553, 11.24], [-8.369, -11.98, 11.376], [-6.282, -10.349, 12.476], [-4.193, -1.606, 12.498], [-10.454, -10.349, 12.483], [-4.194, -6.576, 12.532], [-6.307, -2.843, 12.582], [-2.082, -2.845, 12.584], [-6.308, -5.354, 12.577], [-2.08, -5.351, 12.582], [-2.087, -0.328, 12.631], [-10.445, -7.843, 12.642], [-6.296, -0.326, 12.636], [-6.291, -7.843, 12.647], [-4.193, -11.593, 12.707], [-8.368, -9.153, 12.735], [-8.368, -4.094, 12.781], [-4.196, -4.082, 13.611], [-4.193, -9.063, 13.643], [-8.368, -1.563, 13.848], [-8.368, -11.657, 13.836], [-8.369, -6.618, 13.872], [-2.823, -1.599, 15.026], [-2.826, -6.595, 15.019], [-5.562, -1.599, 15.028], [-5.561, -6.596, 15.02], [-5.577, -11.6, 15.06], [-11.16, -11.6, 15.06], [-9.765, -9.115, 15.066], [-6.972, -9.116, 15.066], [-1.42, -4.094, 15.084], [-6.966, -4.095, 15.084], [-8.368, -1.596, 16.511], [-8.368, -11.606, 16.496], [-4.192, -9.098, 16.4], [-8.368, -6.598, 16.519], [-4.193, -4.096, 16.38], [-2.121, -2.849, 17.249], [-6.28, -0.336, 17.251], [-6.27, -10.35, 17.252], [-10.47, -7.854, 17.245], [-6.266, -5.344, 17.249], [-2.106, -0.336, 17.251], [-10.467, -10.35, 17.252], [-6.268, -7.855, 17.246], [-2.122, -5.344, 17.249], [-6.267, -2.85, 17.25], [-4.193, -1.601, 18.039], [-4.193, -11.598, 18.052], [-8.369, -9.102, 18.062], [-4.194, -6.599, 18.036], [-8.369, -4.096, 18.068], [-2.854, -4.101, 19.453], [-7.026, -1.597, 19.454], [-7.023, -11.606, 19.447], [-11.205, -9.099, 19.454], [-7.025, -6.6, 19.461], [-1.364, -1.598, 19.453], [-9.716, -11.607, 19.447], [-5.536, -9.099, 19.456], [-9.716, -6.602, 19.46], [-5.538, -4.102, 19.455], [-8.372, -4.101, 20.868], [-4.194, -1.604, 20.844], [-4.194, -11.598, 20.861], [-8.368, -9.086, 20.859], [-4.195, -6.598, 20.86], [-2.112, -5.352, 21.659], [-6.282, -2.848, 21.647], [-2.1, -0.338, 21.633], [-10.463, -10.346, 21.648], [-6.279, -7.848, 21.661], [-2.112, -2.849, 21.645], [-6.29, -0.337, 21.633], [-6.275, -10.346, 21.649], [-10.461, -7.849, 21.658], [-6.282, -5.351, 21.662], [-4.198, -4.104, 22.507], [-8.373, -1.593, 22.462], [-8.369, -11.606, 22.397], [-4.193, -9.099, 22.499], [-8.371, -6.6, 22.497]]}, "structure_relaxed_in_r2scan": {"lattice_angstrom": [[-8.351, 0.0, 0.0], [-4.176, -12.527, 0.0], [4.223, 0.481, 40.369]], "species": ["Ta", "Ta", "Ta", "Ta", "Ta", "Ta", "Ta", "Ta", "Ta", "Ta", "Ta", "Ta", "Ta", "Ta", "Ta", "As", "As", "Ni", "As", "As", "Ni", "Ni", "Ni", "Ni", "Ni", "As", "Ni", "Ni", "Ni", "Ni", "Ta", "As", "Ga", "Ga", "Ga", "Ga", "Ga", "Ga", "Ga", "Sb", "Sb", "Sb", "Sb", "Sb", "Sb", "Ga", "Ga", "Ga", "Ga", "Ga", "Ga", "As", "As", "As", "As", "As", "As", "Ga", "Ga", "Ga", "Ga", "Ga", "Ga", "Sb", "Sb", "Sb", "Sb", "Sb", "Sb", "Ga", "Ga", "Ga", "Ga", "Ga", "Ga", "As", "As", "As", "As", "As", "As", "Ga", "Ga", "Ga", "Ga", "Ga", "Ga", "Sb", "Sb", "Sb", "Sb", "Sb", "Sb", "Ga", "Ga", "Ga", "Ga", "Ga", "Ga", "As", "As", "As", "As", "As", "As", "Ga", "Ga", "Ga", "Ga", "Ga", "Ga", "Sb", "Sb", "Sb", "Sb", "Sb", "Sb", "Ga", "Ga", "Ga", "Ga", "Ga", "Ga", "As", "As", "As", "As", "As", "As", "Ga", "Ga", "Ni", "Ni", "Ga", "Ni", "Ga", "Ni", "Ni", "Ni", "Ni", "Ni", "Ni", "Ni", "Ni", "Ga", "Ga", "Ga", "Ta", "Ta", "Ta", "Ta", "Ta", "Ta", "Ta", "Ta", "Ta", "Ta", "Ta", "Ta", "Ta", "Ta", "Ta", "Ta", "Ta", "Ta", "Ta", "Ta", "Ni", "Ni", "Ni", "Ni", "Ni", "Ni", "Ni", "Ni", "Ni", "Ni", "Ta", "Ta", "Ta", "Ta", "Ta", "Ta", "Ta", "Ta", "Ta", "Ta", "Ta", "Ta", "Ta", "Ta", "Ta", "Ta", "Ta", "Ta", "Ta", "Ta", "Ni", "Ni", "Ni", "Ni", "Ni", "Ni", "Ni", "Ni", "Ni", "Ni", "Ta", "Ta", "Ta", "Ta", "Ta"], "cartesian_positions_angstrom": [[-1.462, -2.041, -16.493], [-7.015, -2.056, -16.482], [-2.853, -4.56, -16.452], [-7.026, -7.078, -16.46], [-5.625, -4.571, -16.463], [-7.045, -12.077, -16.494], [-9.784, -12.076, -16.492], [-9.818, -7.07, -16.451], [-5.633, -9.571, -16.449], [-11.19, -9.569, -16.448], [-4.234, -12.09, -15.278], [-4.243, -2.039, -15.09], [-4.235, -7.111, -15.016], [-8.415, -9.606, -15.029], [-8.425, -4.564, -14.983], [-8.403, -1.992, -14.155], [-8.41, -7.118, -14.154], [-2.209, -3.254, -14.176], [-4.264, -4.576, -14.118], [-4.226, -9.654, -14.091], [-6.286, -3.266, -14.11], [-2.192, -5.835, -14.085], [-10.506, -10.858, -14.123], [-6.313, -10.853, -14.128], [-6.317, -5.863, -14.098], [-8.412, -12.085, -14.094], [-2.169, -0.765, -14.109], [-6.3, -0.772, -14.088], [-6.307, -8.368, -13.94], [-10.504, -8.35, -13.912], [-4.238, -12.282, -12.633], [-9.763, -4.429, -12.33], [-7.235, -4.495, -12.298], [-6.18, -1.927, -12.007], [-2.246, -1.815, -11.998], [-10.336, -9.933, -11.962], [-6.408, -9.932, -11.954], [-6.106, -7.015, -11.929], [-10.551, -6.996, -11.856], [-8.368, -1.947, -10.37], [-4.185, -10.418, -10.348], [-8.322, -6.445, -10.32], [-4.188, -6.338, -10.249], [-8.369, -10.409, -10.258], [-4.208, -2.058, -10.271], [-8.377, -4.225, -8.798], [-4.188, -4.183, -8.721], [-8.357, -12.519, -8.677], [-4.161, -12.475, -8.642], [-4.17, -8.344, -8.619], [-8.302, -8.422, -8.568], [-10.428, -8.369, -7.259], [-2.091, -4.178, -7.342], [-6.23, -8.386, -7.222], [-6.29, -4.173, -7.352], [-10.424, -12.512, -7.274], [-6.272, -12.52, -7.29], [-10.437, -10.444, -5.889], [-10.441, -6.255, -5.92], [-6.263, -10.47, -5.882], [-6.263, -6.246, -5.918], [-6.267, -2.1, -5.924], [-2.087, -2.098, -5.926], [-8.351, -10.439, -4.326], [-8.351, -6.264, -4.326], [-4.176, -10.439, -4.326], [-4.176, -6.264, -4.326], [-4.176, -2.088, -4.326], [-8.351, -2.088, -4.326], [-8.351, -8.351, -2.748], [-8.351, -4.176, -2.748], [-4.176, -8.351, -2.748], [-4.176, -4.176, -2.748], [-8.351, -12.527, -2.748], [0.0, 0.0, -2.748], [-10.439, -8.351, -1.374], [-2.088, -4.176, -1.374], [-6.264, -8.351, -1.374], [-6.264, -4.176, -1.374], [-10.439, -12.527, -1.374], [-6.264, -12.527, -1.374], [-10.439, -10.439, 0.0], [-10.439, -6.264, 0.0], [-6.264, -10.439, 0.0], [-6.264, -6.264, 0.0], [-6.264, -2.088, 0.0], [-2.088, -2.088, 0.0], [-8.351, -10.439, 1.579], [-8.351, -6.264, 1.579], [-4.176, -10.439, 1.579], [-4.176, -6.264, 1.579], [-4.176, -2.088, 1.579], [-8.351, -2.088, 1.579], [-8.351, -8.351, 3.158], [-8.351, -4.176, 3.158], [-4.176, -8.351, 3.158], [-4.176, -4.176, 3.158], [-8.351, -12.527, 3.158], [0.0, 0.0, 3.158], [-10.439, -8.351, 4.531], [-2.088, -4.176, 4.531], [-6.264, -8.351, 4.531], [-6.264, -4.176, 4.531], [-10.439, -12.527, 4.531], [-6.264, -12.527, 4.531], [-10.454, -10.439, 5.865], [-10.442, -6.272, 5.95], [-6.255, -10.439, 5.864], [-6.258, -6.272, 5.95], [-6.234, -2.086, 5.905], [-2.113, -2.086, 5.909], [-8.354, -10.338, 7.396], [-4.18, -10.556, 7.433], [-8.346, -2.18, 7.438], [-8.349, -6.276, 7.57], [-4.176, -2.061, 7.569], [-4.174, -6.312, 7.585], [-8.363, -12.357, 8.998], [-4.178, -8.531, 9.056], [-0.0, -0.135, 9.09], [-4.172, -4.178, 9.151], [-8.342, -4.175, 9.209], [-8.35, -8.386, 9.211], [-6.254, -11.718, 10.503], [-10.474, -11.714, 10.502], [-10.538, -8.832, 10.531], [-6.168, -8.824, 10.536], [-2.165, -4.069, 10.597], [-6.172, -4.087, 10.605], [-8.388, -6.549, 11.275], [-8.398, -1.526, 11.221], [-8.366, -11.897, 11.379], [-6.301, -10.333, 12.443], [-4.192, -1.584, 12.462], [-10.431, -10.333, 12.448], [-4.19, -6.543, 12.502], [-6.307, -2.82, 12.598], [-2.079, -2.821, 12.61], [-6.312, -5.333, 12.61], [-2.066, -5.332, 12.6], [-2.085, -0.316, 12.637], [-10.431, -7.811, 12.649], [-6.295, -0.313, 12.642], [-6.306, -7.806, 12.644], [-4.191, -11.568, 12.676], [-8.366, -9.119, 12.722], [-8.367, -4.077, 12.76], [-4.191, -4.052, 13.585], [-4.197, -9.024, 13.594], [-8.358, -1.551, 13.827], [-8.363, -11.65, 13.812], [-8.365, -6.596, 13.881], [-2.83, -1.579, 15.008], [-2.835, -6.574, 15.01], [-5.552, -1.583, 15.012], [-5.545, -6.578, 15.022], [-5.577, -11.587, 15.038], [-11.159, -11.575, 15.042], [-9.76, -9.092, 15.061], [-6.971, -9.087, 15.058], [-1.415, -4.072, 15.066], [-6.965, -4.069, 15.063], [-8.368, -1.589, 16.51], [-8.367, -11.57, 16.505], [-4.194, -9.102, 16.366], [-8.37, -6.586, 16.545], [-4.191, -4.071, 16.366], [-2.122, -2.835, 17.265], [-6.282, -0.32, 17.253], [-6.266, -10.332, 17.265], [-10.476, -7.845, 17.258], [-6.263, -5.324, 17.264], [-2.104, -0.32, 17.256], [-10.472, -10.332, 17.267], [-6.262, -7.844, 17.264], [-2.123, -5.323, 17.265], [-6.263, -2.836, 17.268], [-4.194, -1.585, 18.065], [-4.194, -11.575, 18.081], [-8.369, -9.095, 18.108], [-4.192, -6.587, 18.037], [-8.369, -4.074, 18.119], [-2.842, -4.085, 19.488], [-7.02, -1.578, 19.479], [-7.018, -11.596, 19.478], [-11.192, -9.078, 19.482], [-7.02, -6.579, 19.492], [-1.369, -1.584, 19.479], [-9.718, -11.599, 19.476], [-5.546, -9.084, 19.484], [-9.72, -6.584, 19.49], [-5.547, -4.09, 19.492], [-8.365, -4.092, 20.908], [-4.193, -1.6, 20.868], [-4.195, -11.589, 20.874], [-8.371, -9.075, 20.889], [-4.193, -6.584, 20.874], [-2.112, -5.339, 21.711], [-6.274, -2.84, 21.703], [-2.098, -0.331, 21.681], [-10.466, -10.33, 21.691], [-6.278, -7.833, 21.705], [-2.113, -2.842, 21.701], [-6.289, -0.329, 21.679], [-6.272, -10.329, 21.695], [-10.459, -7.832, 21.707], [-6.274, -5.339, 21.722], [-4.192, -4.092, 22.59], [-8.371, -1.581, 22.534], [-8.368, -11.593, 22.456], [-4.191, -9.085, 22.562], [-8.37, -6.591, 22.577]]}}], "notes_on_the_results": {"notes": ["at electron barriers under 0.19 eV the Fermi level is inside r²SCAN's own conduction band, whose electrons may hold the barrier up", "in 1 of its 2 cells the two crystals have mixed, so the interface isn't abrupt: the barrier there is that of the mixed layer found, and not of the contact's own crystal and face, and the interface energy includes the heat of that reaction, as far as this thin cell and short search let it go", "the search could add or remove atoms at the chemical potentials given, as if from a reservoir, and the interface energy includes what that gained; had the two crystals been their only source, with pure elements left over or the alloy's proportions shifted, the same cells would give 1.07 J/m², or less if those elements reacted in turn", "along (001) this ordered alloy is a stack of pure planes, and the search tried only three of each face's four endings, so which parent compound's layer meets the contact, and a surplus of up to a plane, may come from that limit or from only a slight preference"]}, "run_times": ["structure search with the learned potential PET-MAD, 9 runs (129 to 212 atoms): 594 to 1,153 s each on 16 vCPUs (AMD EPYC, Intel Xeon).", "r²SCAN relaxation in our DFT code, 2 runs (196 to 212 atoms): 241 to 605 s each on 60 vCPUs (AMD EPYC, Intel Xeon).", "r²SCAN single point in our DFT code (196 atoms): 690 s on 60 vCPUs (AMD EPYC).", "r²SCAN single point in our DFT code (212 atoms): 244 s on 60 vCPUs (AMD EPYC)."]}